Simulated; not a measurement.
{"formula": "Na2B8O13", "space_group": "P2_1/c", "property": "relaxed structure and ground state", "method": {"name": "HSE06", "program": "VASP 6.6.1", "in_general": "The crystal is relaxed with density functional theory in VASP, a plane-wave PAW code, using HSE06, a hybrid functional with a quarter of exact exchange at short range, with spin. DFT starts from a learned potential's guess (PET-MAD or PET-OMat) where that lies near the starting structure, and from the starting structure too where the guess goes far. A few collinear magnetic orders are tried wherever a moment survives, and the relaxation keeps the starting symmetry unless such an order lowers it. All this is at 0 K, for perfectly ordered crystals, without zero-point energy, spin–orbit coupling, a Hubbard U or long-range dispersion forces. VASP gives the energies, forces and stresses, and our own optimiser moves the atoms and the cell, with the stress corrected for the finite cutoff."}, "structure": {"cell": {"a": 8.529, "b": 17.913, "c": 6.564, "beta": 94.72}, "sites": [["Na", "4e", 0.0498, 0.1392, 0.4248], ["Na", "4e", 0.4103, 0.6008, 0.4584], ["B", "4e", 0.0078, 0.6737, 0.51], ["B", "4e", 0.1954, 0.0811, 0.9476], ["B", "4e", 0.202, 0.0113, 0.6011], ["B", "4e", 0.2481, 0.214, 0.9257], ["B", "4e", 0.2561, 0.5072, 0.749], ["B", "4e", 0.2486, 0.7452, 0.9779], ["B", "4e", 0.3084, 0.6096, 0.9969], ["B", "4e", 0.4874, 0.205, 0.4474], ["O", "4e", 0.0493, 0.1056, 0.0338], ["O", "4e", 0.0865, 0.228, 0.9127], ["O", "4e", 0.1572, 0.0633, 0.732], ["O", "4e", 0.1567, 0.692, 0.4639], ["O", "4e", 0.1876, 0.0334, 0.3967], ["O", "4e", 0.1964, 0.6748, 0.977], ["O", "4e", 0.252, 0.5588, 0.1483], ["O", "4e", 0.2715, 0.0196, 0.0591], ["O", "4e", 0.3077, 0.1456, 0.9527], ["O", "4e", 0.3313, 0.2212, 0.4098], ["O", "4e", 0.3174, 0.5756, 0.7972], ["O", "4e", 0.408, 0.7386, 0.4914], ["O", "4e", 0.4637, 0.6351, 0.0772]], "relaxed_in": "HSE06", "starting_structure": "a measured one from the Crystallography Open Database", "before_relaxation": {"space_group": "P2_1/c", "cell": {"a": 8.429, "b": 17.796, "c": 6.542, "beta": 96.49}, "sites": [["Na", "4e", 0.0367, 0.1374, 0.4181], ["Na", "4e", 0.4234, 0.5994, 0.459], ["B", "4e", 0.0231, 0.6733, 0.5148], ["B", "4e", 0.1859, 0.0818, 0.9384], ["B", "4e", 0.199, 0.0115, 0.5938], ["B", "4e", 0.2327, 0.216, 0.9183], ["B", "4e", 0.2561, 0.5058, 0.7429], ["B", "4e", 0.2626, 0.7448, 0.9731], ["B", "4e", 0.3181, 0.6079, 0.9918], ["B", "4e", 0.4724, 0.2023, 0.4463], ["O", "4e", 0.0363, 0.1046, 0.0232], ["O", "4e", 0.0693, 0.2287, 0.9068], ["O", "4e", 0.1474, 0.0622, 0.7236], ["O", "4e", 0.171, 0.691, 0.4608], ["O", "4e", 0.1824, 0.0334, 0.3888], ["O", "4e", 0.2062, 0.6745, 0.969], ["O", "4e", 0.2563, 0.5578, 0.1435], ["O", "4e", 0.2702, 0.0218, 0.0526], ["O", "4e", 0.2964, 0.148, 0.9417], ["O", "4e", 0.3143, 0.2179, 0.403], ["O", "4e", 0.3257, 0.573, 0.7921], ["O", "4e", 0.4237, 0.7405, 0.4891], ["O", "4e", 0.4761, 0.6324, 0.0766]]}}, "values": {"volume_Å3_per_atom": 10.86, "density_g_per_cm3": 2.26, "formation_energy_eV_per_atom": -2.505, "magnetic_order": "none"}, "measured": ["The calculation began from the structure of COD 8103738 (Zeitschrift fuer Kristallographie (149,1979-) 217 444 2002)."], "notes_on_the_results": {"notes": ["Relaxed Na₂B₈O₁₃: space group P2_1/c, 92 atoms in the primitive cell, 10.86 Å³ per atom, 2.26 g/cm³", "Neighbours: Na1 has 7 O at 2.25 to 2.95 Å [1 more O at 3.12 Å]. Na2 has 8 O (7 at 2.46 to 2.71 and 1 at 3.09 Å). B1, B3, B4, B5, B6 and B8 have 3 O at 1.33 to 1.40 Å. B2 and B7 have 4 O at 1.45 to 1.51 Å. O1, O2, O3, O11, O12 and O13 have 2 B at 1.33 to 1.48 Å (117 to 136° apart) and 1 Na at 2.40 to 2.65 Å. O4 and O10 have 2 B at 1.37 Å (132 to 136° apart) and 1 Na at 2.71 to 2.82 Å. O5 has 2 B at 1.38 and 1.39 Å (121° apart) and 1 Na at 2.25 Å. O6 and O9 have 2 B (1 at 1.33 to 1.34 and 1 at 1.50 to 1.51 Å) (118 to 121° apart) and 1 Na at 2.33 to 2.56 Å. O7 and O8 have 2 B at 1.35 to 1.46 Å (123 to 132° apart) and 2 Na (1 at 2.47 to 2.57 and 1 at 2.95 to 3.09 Å). The shortest Na–B distance is 2.83 Å and Na–Na 3.94 Å.", "Formation energy: −2.505 eV per atom, from bcc Na (space group Im-3m), α-rhombohedral B (space group R-3m) and O₂ molecules.", "Magnetism: no moments.", "r²SCAN had relaxed the crystal to 10.42 Å³ per atom.", "Band gap (HSE06): no result, since the search for the band edges couldn't be completed."]}, "run_times": {"this_calculation": ["The learned potential PET-MAD, first guess at the structure, which DFT may not use (92 atoms): 47 s on 4 vCPUs (AMD EPYC).", "VASP, r²SCAN single point, 4 runs (92 atoms): from 7.6 min (2 k-points) to 37 min (24 k-points) on 16 vCPUs (AMD EPYC), summing to 91 min.", "The learned potential PET-OMat, finite-difference Hessian to precondition DFT's relaxation, 2 runs (92 atoms): 41 to 58 s each on 4 vCPUs (AMD EPYC).", "VASP, r²SCAN relaxation (92 atoms, 6 k-points, 5 steps): 62 min on 16 vCPUs (AMD EPYC).", "VASP, HSE06 relaxation (92 atoms, 2 k-points, 10 steps): 3.2 h on 32 vCPUs (Intel Xeon).", "VASP, r²SCAN single point with band energies (92 atoms, 12 k-points, bands at 39 k-points): 60 min on 16 vCPUs (AMD EPYC).", "Together these used 160 vCPU-hours."]}}